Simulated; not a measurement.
{"formula": "Ta2Sn", "space_group": "I4/mmm", "property": "electric field gradients and quadrupole couplings", "method": {"name": "r²SCAN", "program": "dft", "known_error": "In our tests on 74 crystals, 83 quadrupole couplings of various elements lay typically 10% from the measured ones, and within 25% four times in five, though small ones can be far off."}, "notes": ["The gradients are for atoms at rest. Vzz is the tensor's principal value of largest size. A coupling is the size of eQVzz/h, for the isotope's tabulated quadrupole moment Q (Stone, IAEA, INDC(NDS)-0833, 2021).", "Spin–orbit coupling is left out, which can move the gradients at and beside Ta and Sn. In our tests it moved some heavy elements' by next to nothing, and Bi's in Bi₂Se₃ by over half.", "The remaining notes are on the crystal's structure and ground state.", "r²SCAN puts grey tin, the reference for Sn, about 0.1 eV per atom too far below white tin, the metal (against the real difference in Mehl et al., arXiv:2010.07168). So a metal's formation energy can be about 0.1 eV too high for each Sn atom, as our fit to measured intermetallics also finds, with a wide scatter. That changes its energy above the hull only where elemental Sn is a competing phase."], "caution": "Some of these results are doubtful; see the notes after them.", "values": {"sites": {"Ta": {"Vzz_1e21_V_per_m2": -12.7, "asymmetry": 0.0, "Vzz_axis": "along c (along its bonds to Sn and Ta)", "isotope": "181Ta", "quadrupole_coupling_size_MHz": 973, "highest_NQR_line_MHz": 209}, "Sn": {"Vzz_1e21_V_per_m2": -4.47, "asymmetry": 0.0}}}, "structure": {"cell": {"a": 3.544, "c": 9.063}, "sites": [["Ta", "4e", 0, 0, 0.3267], ["Sn", "2a", 0, 0, 0]], "relaxed_in": "r²SCAN", "starting_structure": "a calculated one from the Alexandria database"}, "ground_state": {"method": "r²SCAN", "program": "dft", "energy_above_hull_meV_per_atom": 41, "magnetic_order": "none"}, "notes_on_the_results": {"notes": ["By Löwdin's projections, Ta's d orbitals hold 4.18 electrons, and dxy + dx²−y² − (dxz + dyz)/2 − dz² is −0.09, with z along the axis of Vzz. These counts move charge from anions to cations, so they compare only between sites with like neighbours, and to about 0.03 electron. A positive imbalance makes Vzz more positive, but uneven p orbitals, which aren't counted, often outweigh it.", "At Sn, a coarser mesh of k-points may change the gradient by up to a quarter, or by 0.04 × 10²¹ V/m² where it is small."]}, "run_times": {"this_property": ["r²SCAN single point with electric field gradients (3 atoms, 18,432 k-points): 11 s on 16 vCPUs (AMD EPYC).", "r²SCAN single point with electric field gradients (3 atoms, 6,912 k-points): 16 s on 4 vCPUs (AMD EPYC).", "r²SCAN single point (3 atoms, 4,000 k-points): 14 s on 4 vCPUs (AMD EPYC).", "Together these used 4.9 vCPU-minutes."]}}